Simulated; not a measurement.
{"formula": "YCu3Te3", "space_group": "R-3", "property": "refractive index and optical absorption", "method": {"name": "r²SCAN by independent particles, moved to HSE06's gap, without excitons, local fields, phonons or spin–orbit coupling", "program": "dft", "known_error": "In our tests on 54 crystals with direct gaps over 1.2 eV, it missed the refractive index measured below the gap by 3% on average, while Abbe numbers were about a quarter too high, and absorption near the edge was often only half the measured."}, "notes": ["If p, d or f levels of Te form a band edge, spin–orbit coupling mixes them, which can brighten a weak or forbidden transition, though not one that parity forbids, and can shrink the spread between polarisations.", "The onsets share the error of HSE06's gap. In our tests on 80 compounds of Cu or Ag, HSE06 missed the measured gap by 0.35 eV on average, and was usually too narrow.", "The remaining notes are on the crystal's structure and ground state.", "r²SCAN puts Cu's and Ag's filled d levels too high, so such a compound's gap is typically 0.6 to 1.1 eV too narrow, and can close.", "With spin–orbit coupling a gap in r²SCAN is usually too narrow, so it needn't be nearer the real one than the gap without."], "caution": "Some of these results are doubtful; see the notes after them.", "values": {"refractive_index_at_long_wavelengths": 3.28, "electronic_permittivity": 10.7, "refractive_index_at_589_nm": 4.36, "refractive_index_at_589_nm_by_polarisation": {"across c": 4.35, "along c": 4.41}, "birefringence_at_long_wavelengths": 0.144, "birefringence_at_589_nm": 0.062, "abbe_number": null, "onset_of_direct_absorption_at_1_per_μm_eV": 1.86, "onset_above_band_gap_eV": 0.55, "onset_of_direct_absorption_at_10_per_μm_eV": 2.15, "direct_absorption_at_589_nm_per_μm": 7.2, "efficiency_of_an_ideal_solar_cell_0.5_μm_thick_by_direct_absorption_percent": 16.8}, "structure": {"cell": {"a": 7.406, "c": 21.116}, "sites": [["Y", "6c", 0, 0, 0.163], ["Cu", "18f", 0.0216, 0.3706, 0.6271], ["Te", "18f", 0.0069, 0.3207, 0.4173]], "relaxed_in": "r²SCAN", "starting_structure": "a calculated one from the Materials Project"}, "ground_state": {"method": "r²SCAN", "program": "dft", "energy_above_hull_meV_per_atom": 45, "magnetic_order": "none"}, "notes_on_the_results": {"notes": ["Every transition is moved up by 0.51 eV, which makes the least direct gap 1.79 eV, as in HSE06. The band gap in HSE06 is 1.31 eV, and without phonons nothing is absorbed between the two.", "The transition across r²SCAN's least direct gap, at Γ, is weak: its Kane energy 2|p|²/m is 0.04 eV, as a mean over polarisations (0.06 across c and 0.00 along c). That is summed over the 2 transitions within about 0.03 eV of the lowest. The first transition at that point whose mean Kane energy is 1 eV or more lies 0.16 eV higher.", "Some polarisation reaches 1 per μm at 1.84 eV, and at 2.00 eV all of them do, a spread of 0.16 eV. By axis, it is first reached at 2.00 eV across c and 1.84 eV along c.", "Up to 9 eV, the mean ε₂, smoothed by 0.1 eV, has peaks of 12 at 2.7 eV, 14 at 3.7 eV and 8.5 at 6.7 eV.", "Light of 589 nm lies above the direct gap, so the index there is the real part of a complex one, which we haven't tested and which can change fast with the wavelength. The mean index rises by 0.0300 from 656 to 486 nm, for an Abbe number of 112.4, which doesn't count, since the crystal absorbs at or near those wavelengths.", "Sunlight (AM1.5G) offers 35.6 mA/cm² above the band gap of 1.31 eV, of which a film 500 nm thick on a mirror, with no reflection at its front, absorbs 18.3 by direct transitions. With only the radiative loss of a perfect absorber with that gap, a film's efficiency would be 16.8%. With so indirect a gap a real film also absorbs with a phonon's help, as silicon does, and could be far more efficient.", "Spin–orbit coupling, which is left out, narrows the least direct gap by 0.27 eV, and may move the onsets by as much. The absorption at 589 nm could then be much stronger.", "The remaining notes are on the crystal's structure and ground state.", "Another structure of this formula, one built by analogy with a form of ErCu₃Te₃, in space group Pnnm, lies 30 meV per atom below the crystal."]}, "run_times": {"this_property": ["HSE06 single point (14 atoms, 4×4×4 k-mesh): 34 s on 16 vCPUs (AMD EPYC).", "HSE06 single point (14 atoms, 4×4×4 k-mesh): 2.3 min on 16 vCPUs (AMD EPYC).", "r²SCAN single point with independent-particle optics, 2 runs (14 atoms, 100 k-points): 61 s (1 k-point for the optics, 31 empty bands) and 16 min (72 empty bands, k·p interpolation between the k-points) on 4 vCPUs (Intel Xeon).", "Together these used 1.9 vCPU-hours."]}}